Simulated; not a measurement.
{"formula": "C13H10Cl5NO", "space_group": "P-1", "property": "refractive index and optical absorption", "method": {"name": "r²SCAN+rVV10 by independent particles, moved to HSE06's gap, without excitons, local fields, phonons or spin–orbit coupling", "program": "dft", "known_error": "In our tests on three crystals of molecules or rare-gas atoms the refractive index was 6 to 9% too high, partly because their relaxed cells are denser than the measured ones."}, "notes": ["Local fields, which are strong in a molecule or a molecular ion, would lower the index most along its bonds, and can halve the birefringence, though they hardly changed a carbonate's.", "The onsets rest on HSE06's gap, which is too narrow in such crystals, and leave out excitons, which lower a real edge and so take back much of that error, or reverse it. In our two tests, that gap lay 0.3 and 0.4 eV above the measured edge of absorption.", "Coordinates of k are in the reciprocal axes of the conventional cell.", "The remaining notes are on the crystal's structure and ground state.", "In a crystal of molecules, the gap in r²SCAN+rVV10 was typically 35 to 45% narrower than by G₀W₀ in our tests."], "values": {"refractive_index_at_long_wavelengths": 1.8, "electronic_permittivity": 3.25, "refractive_index_at_589_nm": 1.85, "refractive_index_at_589_nm_by_polarisation": {"at 19° from a": 1.65, "at 54° from b": 1.9, "at 37° from c": 1.99}, "birefringence_at_long_wavelengths": 0.304, "birefringence_at_589_nm": 0.341, "abbe_number": 23, "onset_of_direct_absorption_at_1_per_μm_eV": 4.47, "onset_above_band_gap_eV": 0.16, "onset_of_direct_absorption_at_10_per_μm_eV": 4.62, "direct_absorption_at_589_nm_per_μm": 0, "efficiency_of_an_ideal_solar_cell_0.5_μm_thick_by_direct_absorption_percent": 0.0}, "structure": {"cell": {"a": 7.001, "b": 8.354, "c": 12.767, "alpha": 94.16, "beta": 102.3, "gamma": 100.81}, "sites": [["C", "2i", 0.0078, 0.3075, 0.4394], ["C", "2i", 0.0356, 0.1805, 0.6028], ["C", "2i", 0.0952, 0.409, 0.3631], ["C", "2i", 0.1276, 0.276, 0.5356], ["C", "2i", 0.1956, 0.7619, 0.5828], ["C", "2i", 0.1961, 0.8524, 0.0125], ["C", "2i", 0.2332, 0.9848, 0.954], ["C", "2i", 0.229, 0.8781, 0.1248], ["C", "2i", 0.2722, 0.858, 0.5114], ["C", "2i", 0.296, 0.0363, 0.1814], ["C", "2i", 0.3058, 0.1429, 0.0085], ["C", "2i", 0.338, 0.1674, 0.1207], ["C", "2i", 0.348, 0.343, 0.5659], ["H", "2i", -0.0214, 0.4327, 0.2982], ["H", "2i", 0.1239, 0.158, 0.679], ["H", "2i", 0.1875, 0.526, 0.4047], ["H", "2i", 0.1921, 0.3448, 0.3268], ["H", "2i", 0.2957, 0.7419, 0.6557], ["H", "2i", 0.2558, 0.9822, 0.3282], ["H", "2i", 0.3814, 0.4771, 0.581], ["H", "2i", 0.4194, 0.2953, 0.6382], ["H", "2i", 0.4303, 0.9121, 0.5296], ["H", "2i", 0.4172, 0.3113, 0.5002], ["O", "2i", 0.3275, 0.0683, 0.2877], ["N", "2i", 0.1598, 0.8865, 0.419], ["Cl", "2i", 0.11, 0.6584, 0.9465], ["Cl", "2i", 0.1931, 0.9516, 0.8161], ["Cl", "2i", 0.1936, 0.7134, 0.1967], ["Cl", "2i", 0.3537, 0.3061, 0.9375], ["Cl", "2i", 0.4337, 0.3611, 0.1883]], "relaxed_in": "r²SCAN+rVV10", "starting_structure": "a measured one from the Crystallography Open Database"}, "ground_state": {"method": "r²SCAN+rVV10", "program": "dft", "energy_above_hull_meV_per_atom": 269, "magnetic_order": "none"}, "notes_on_the_results": {"notes": ["Every transition is moved up by 0.87 eV, which makes the least direct gap 4.32 eV, as in HSE06. That is also its band gap, to within 0.02 eV.", "The transition across r²SCAN+rVV10's least direct gap, at the zone-boundary point k = (0, 0, 0.5), is forbidden or nearly so: its Kane energy 2|p|²/m is under 0.01 eV. The first transition at that point whose mean Kane energy is 1 eV or more lies 0.25 eV higher.", "Some polarisation reaches 1 per μm at 4.33 eV, and at 4.76 eV all of them do, a spread of 0.43 eV. The first polarisation lies at 35° from c and the last at 13° from a, 83° apart. In between, the strongest absorption falls back to 1.8 per μm, at 4.45 eV.", "Up to 11 eV, the mean ε₂, smoothed by 0.1 eV, has peaks of 4.9 at 5.3 eV, 3.5 at 6.1 eV and 1.1 at 7.8 eV."]}, "run_times": {"this_property": ["HSE06 single point with band energies (60 atoms, 12 k-points, bands at 6 k-points): 23 s on 32 vCPUs (AMD EPYC).", "r²SCAN+rVV10 single point with independent-particle optics (60 atoms, 30 k-points, 269 bands, k·p interpolation between the k-points): 80 s on 16 vCPUs (Intel Xeon).", "r²SCAN+rVV10 single point with independent-particle optics (60 atoms, 30 k-points, 1 k-point for the optics, 89 empty bands): 54 s on 16 vCPUs (Intel Xeon).", "Together these used 48 vCPU-minutes."]}}